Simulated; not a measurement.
{"formula": "CaB6", "space_group": "Pm-3m", "property": "phonon spectrum", "method": {"name": "harmonic phonons by finite displacements in r²SCAN", "program": "The DFT code for the forces and phonopy 4.13 for the interpolation, with our own scripts for the force constants and sums", "known_error": "In our tests on crystals that r²SCAN makes metals without moments, the entropy at 298 K was typically 2% from the measured one and at worst 13% too low (13 crystals), the highest optical frequency at Γ, without any longitudinal shift, typically 4% and at worst 14% (14), and the zone's boundary wasn't tested."}, "notes": ["The force constants are from frozen waves at 6 distinct wavevectors, on a superlattice that is at least 14 Å across.", "The electrons are smeared by 0.15 eV, which weakens any anomaly that comes from the Fermi surface.", "The sums over the modes are given whether or not the crystal survives to each temperature, and leave out anharmonicity, thermal expansion and the electrons' part.", "The k-points can move a metal's low modes far: in our tests a denser mesh raised one by half in one metal, and made a large imaginary one real in another.", "An instability that the Fermi surface causes between the calculated wavevectors could be missed, as could a weak one to a uniform strain.", "The Debye temperature is that of a Debye spectrum with the same mean frequency, and can lie far from the usual one, which rests on the sound waves.", "The dispersion's lines are in the reciprocal axes of the conventional cell, and run from Γ up to the wave that doubles the primitive cell. A point with * is interpolated, which is least sure for the lowest branches, and can make a real mode imaginary."], "caution": "Some of these results are doubtful; see the notes after them.", "values": {"has_imaginary_modes": false, "highest_frequency_cm-1": 1282, "optical_frequencies_at_gamma_cm-1": [133, 133, 133, 476, 476, 476, 613, 613, 613, 799, 799, 799, 898, 898, 898, 1156, 1156, 1282], "frequencies_at_zone_boundary_cm-1": {"X": [99, 99, 202, 215, 215, 430, 430, 436, 522, 522, 538, 612, 765, 797, 797, 863, 951, 951, 1149, 1175, 1256], "M": [105, 135, 135, 164, 289, 428, 428, 484, 484, 554, 628, 628, 769, 769, 787, 789, 915, 991, 1182, 1182, 1211], "R": [132, 132, 132, 159, 159, 159, 617, 617, 617, 631, 631, 631, 764, 764, 764, 786, 786, 993, 1192, 1192, 1192]}, "dispersion_cm-1": {"(ζ, 0, 0)": {"ζ = 0": [0, 0, 0, 133, 133, 133, 476, 476, 476, 613, 613, 613, 799, 799, 799, 898, 898, 898, 1156, 1156, 1282], "ζ = 1/8*": [43, 43, 109, 134, 134, 193, 470, 470, 489, 604, 604, 614, 792, 798, 798, 894, 905, 905, 1155, 1157, 1281], "ζ = 1/4*": [81, 81, 147, 147, 160, 314, 456, 456, 515, 577, 577, 613, 778, 797, 797, 882, 924, 924, 1153, 1162, 1274], "ζ = 3/8*": [96, 96, 189, 189, 192, 404, 440, 440, 532, 540, 540, 613, 768, 797, 797, 869, 943, 943, 1151, 1170, 1263], "ζ = 1/2": [99, 99, 202, 215, 215, 430, 430, 436, 522, 522, 538, 612, 765, 797, 797, 863, 951, 951, 1149, 1175, 1256]}, "(ζ, ζ, 0)": {"ζ = 0": [0, 0, 0, 133, 133, 133, 476, 476, 476, 613, 613, 613, 799, 799, 799, 898, 898, 898, 1156, 1156, 1282], "ζ = 1/8*": [58, 99, 117, 135, 182, 209, 465, 472, 493, 596, 599, 613, 792, 792, 798, 894, 906, 912, 1156, 1157, 1279], "ζ = 1/4": [95, 121, 156, 168, 279, 353, 443, 443, 534, 546, 588, 602, 778, 779, 798, 872, 921, 945, 1157, 1163, 1263], "ζ = 3/8*": [103, 130, 149, 238, 240, 429, 455, 461, 476, 574, 589, 608, 770, 771, 794, 823, 922, 977, 1168, 1175, 1234], "ζ = 1/2": [105, 135, 135, 164, 289, 428, 428, 484, 484, 554, 628, 628, 769, 769, 787, 789, 915, 991, 1182, 1182, 1211]}, "(ζ, ζ, ζ)": {"ζ = 0": [0, 0, 0, 133, 133, 133, 476, 476, 476, 613, 613, 613, 799, 799, 799, 898, 898, 898, 1156, 1156, 1282], "ζ = 1/8*": [100, 100, 124, 186, 186, 223, 458, 486, 486, 591, 591, 614, 792, 792, 792, 900, 900, 917, 1157, 1157, 1277], "ζ = 1/4*": [114, 114, 149, 282, 282, 387, 391, 493, 493, 580, 580, 618, 780, 780, 781, 885, 885, 958, 1164, 1164, 1250], "ζ = 3/8*": [124, 124, 133, 232, 232, 257, 544, 558, 558, 612, 612, 627, 771, 771, 772, 831, 831, 988, 1182, 1182, 1209], "ζ = 1/2": [132, 132, 132, 159, 159, 159, 617, 617, 617, 631, 631, 631, 764, 764, 764, 786, 786, 993, 1192, 1192, 1192]}}, "density_of_states": {"bin_width_cm-1": 100, "percent_of_modes": [2, 15, 7, 5, 9, 14, 6, 15, 6, 8, 0, 10, 5]}, "mean_frequency_cm-1": 622, "mean_frequency_by_element_cm-1": {"Ca": 127, "B": 704}, "debye_temperature_of_the_mean_frequency_K": 1193, "widest_gap_cm-1": 156, "branch_groups": [{"branches": 12, "range_cm-1": [0, 631], "kinetic_energy_percent": {"B": 75, "Ca": 25}}, {"branches": 6, "range_cm-1": [765, 993], "kinetic_energy_percent": {"B": 100}}, {"branches": 3, "range_cm-1": [1149, 1282], "kinetic_energy_percent": {"B": 100}}], "zero_point_energy_meV_per_atom": 115.7, "vibrational_free_energy_meV_per_atom": {"50 K": 116, "100 K": 115, "200 K": 110, "298 K": 101, "600 K": 46, "1000 K": -74}, "vibrational_entropy_J_per_K_mol_atoms": {"50 K": 0.6, "100 K": 2.5, "200 K": 6.9, "298 K": 11.3, "600 K": 23.1, "1000 K": 34.2}, "isochoric_heat_capacity_J_per_K_mol_atoms": {"50 K": 1.6, "100 K": 4.2, "200 K": 9.0, "298 K": 13.2, "600 K": 20.2, "1000 K": 23.0}, "isochoric_specific_heat_at_298_K_J_per_g_K": 0.881, "mean_on_site_force_constant_N_per_m": {"Ca": 40, "B": 374}, "rms_displacement_along_one_axis_at_298_K_Å": {"Ca": 0.113, "B": 0.067}, "rms_displacement_along_one_axis_at_0_K_Å": {"Ca": 0.059, "B": 0.054}}, "measured": ["The measured highest Raman-active phonon that isn't an LO mode is 1279 cm⁻¹, at room temperature, by Raman scattering, on a powder (Liu et al., Chinese Physics B, 2019).", "A measured frequency includes anharmonicity, which a harmonic one leaves out, and a mode that the measurement doesn't see can lie higher.", "Measured: Debye temperature 1085 K.", "Measured: Debye temperature 700 K (diffraction, x-ray).", "Measured: highest zone-centre phonon 1291 cm⁻¹ (13 K, Raman scattering).", "Measured: standard entropy 18.47 cal/(mol K) (298 K)."], "structure": {"cell": {"a": 4.137}, "sites": [["Ca", "1a", 0, 0, 0], ["B", "6f", 0.2019, 0.5, 0.5]], "relaxed_in": "r²SCAN", "starting_structure": "a measured one from the Crystallography Open Database"}, "ground_state": {"method": "r²SCAN", "program": "dft", "energy_above_hull_meV_per_atom": 0, "magnetic_order": "none"}, "notes_on_the_results": {"notes": ["The zone's boundary is listed only where a wave doubles the cell. The softest mode there has 100% of its kinetic energy on Ca, and moves the atoms mostly across the wavevector. Ca moves furthest.", "It's calculated as a metal, without LO–TO splitting, so if the real crystal has a gap, the top of each band of modes may be too low.", "The remaining notes are on the crystal's structure and ground state.", "The ground state's bands, in r²SCAN, touch or overlap only slightly, and that functional can close a real gap."]}, "run_times": {"this_property": ["r²SCAN single point (7 atoms, 12×12×12 k-mesh): 7 s on 4 vCPUs (AMD EPYC).", "r²SCAN single point, 16 runs: from 14 s (7 atoms, 12×12×12 k-mesh) to 51 s (28 atoms, 432 k-points) on 16 vCPUs (AMD EPYC), summing to 8.1 min.", "phonopy, phonon spectrum and thermal properties from given force constants (7 atoms): 2 s on 4 vCPUs (Intel Xeon).", "phonopy, phonon density of states from given force constants (7 atoms): 2 s on 4 vCPUs (Intel Xeon).", "phonopy, phonon dispersion from given force constants (7 atoms): 1 s on 4 vCPUs (Intel Xeon).", "Together these used 2.2 vCPU-hours."]}}